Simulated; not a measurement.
{"formula": "Ti3GeO8", "space_group": "C222", "property": "phonon spectrum", "method": {"name": "harmonic phonons by finite displacements in r²SCAN", "program": "The DFT code for the forces and phonopy 4.13 for the dynamical matrices, with our own scripts for the force constants, their interpolation and the sums", "known_error": "In our tests of r²SCAN on insulators without moments, the highest optical frequency at Γ, without any longitudinal shift, was typically 1.3% from the measured one (91 crystals) and the entropy at 298 K 1.2% (62), with nine in ten within about 6 and 4%, but one soft polar mode was 30% too low. Those tests had phonopy's usual interpolation, and not this one, which hasn't been tested against measurement. It's least sure for the softest sound waves, which it can make too stiff or too soft, and so for the displacements, above all in layers, chains or molecules."}, "notes": ["The force constants are from frozen waves at 6 distinct wavevectors, on a superlattice that is at least 10 Å across.", "The LO–TO splitting is from Born charges and ε∞ found by perturbation theory with r²SCAN.", "The optical frequencies at Γ are without the shift of the longitudinal modes.", "The sums over the modes are given whether or not the crystal survives to each temperature, and leave out anharmonicity and thermal expansion.", "An instability between the calculated wavevectors could be missed, as could a weak one to a uniform strain.", "The Debye temperature is that of a Debye spectrum with the same mean frequency, and can lie far from the usual one, which rests on the sound waves.", "Wavevectors q are in the reciprocal axes of the conventional cell. After ≡ comes the shortest equivalent one.", "The remaining notes are on the crystal's structure and ground state.", "The gap in r²SCAN is typically 20 to 30% too narrow, by our tests."], "values": {"has_imaginary_modes": false, "highest_frequency_cm-1": 851, "optical_frequencies_at_gamma_cm-1": [126, 126, 170, 176, 189, 210, 220, 222, 289, 299, 337, 345, 349, 370, 381, 389, 392, 397, 447, 453, 466, 505, 506, 517, 521, 527, 565, 611, 645, 703, 711, 816, 827], "highest_longitudinal_frequency_at_gamma_cm-1": 851, "frequencies_at_zone_boundary_cm-1": {"q = (1, 0, 0) ≡ (0, 1, 0)": [75, 77, 128, 128, 174, 180, 185, 210, 217, 224, 245, 259, 311, 313, 337, 344, 363, 366, 381, 393, 435, 445, 464, 496, 501, 503, 516, 527, 611, 631, 666, 672, 705, 711, 816, 827], "q = (1/2, 1/2, 1/2)": [119, 120, 149, 158, 188, 188, 225, 230, 262, 262, 276, 286, 292, 292, 298, 307, 337, 350, 377, 409, 427, 432, 445, 447, 488, 494, 509, 536, 550, 560, 698, 700, 757, 775, 805, 809], "q = (0, 0, 1/2)": [121, 133, 134, 141, 175, 182, 228, 229, 251, 264, 274, 287, 291, 295, 315, 316, 374, 392, 392, 397, 421, 437, 439, 459, 471, 472, 517, 524, 567, 572, 659, 705, 767, 806, 822, 848], "q = (1/2, 1/2, 0)": [121, 137, 148, 159, 187, 194, 209, 226, 264, 268, 277, 288, 294, 298, 312, 328, 332, 339, 390, 395, 432, 442, 449, 457, 483, 510, 514, 520, 568, 580, 645, 674, 777, 808, 811, 835], "q = (1, 0, 1/2) ≡ (0, 1, 1/2)": [149, 152, 156, 160, 178, 191, 197, 203, 265, 284, 287, 300, 305, 306, 309, 317, 322, 354, 358, 359, 445, 447, 448, 472, 494, 503, 503, 534, 582, 590, 630, 645, 790, 799, 810, 822]}, "dispersion_cm-1": {"(ζ, 0, 0)": {"ζ = 0": [0, 0, 0, 126, 126, 172, 176, 205, 210, 220, 226, 289, 337, 345, 349, 370, 381, 381, 389, 392, 397, 447, 466, 490, 505, 506, 517, 527, 565, 611, 645, 703, 711, 816, 827, 847], "ζ = 1/2*": [132, 136, 155, 157, 181, 194, 196, 241, 256, 272, 289, 290, 299, 308, 310, 316, 337, 350, 379, 401, 425, 428, 454, 463, 479, 502, 516, 521, 567, 588, 637, 681, 778, 808, 809, 836], "ζ = 1": [75, 77, 128, 128, 174, 180, 185, 210, 217, 224, 245, 259, 311, 313, 337, 344, 363, 366, 381, 393, 435, 445, 464, 496, 501, 503, 516, 527, 611, 631, 666, 672, 705, 711, 816, 827]}, "(0, ζ, 0)": {"ζ = 0": [0, 0, 0, 126, 126, 170, 176, 189, 215, 220, 222, 289, 299, 337, 345, 363, 370, 381, 392, 397, 447, 453, 466, 505, 506, 517, 520, 521, 565, 611, 644, 703, 711, 729, 816, 827], "ζ = 1/2*": [56, 62, 131, 135, 136, 173, 177, 186, 206, 217, 223, 298, 300, 338, 344, 344, 359, 375, 388, 398, 438, 453, 457, 498, 501, 509, 520, 529, 601, 611, 646, 704, 710, 711, 817, 827], "ζ = 1": [75, 77, 128, 128, 174, 180, 185, 210, 217, 224, 245, 259, 311, 313, 337, 344, 363, 366, 381, 393, 435, 445, 464, 496, 501, 503, 516, 527, 611, 631, 666, 672, 705, 711, 816, 827]}, "(0, 0, ζ)": {"ζ = 0": [0, 0, 0, 126, 126, 170, 177, 189, 210, 221, 222, 299, 336, 345, 349, 366, 379, 381, 389, 392, 397, 453, 466, 471, 506, 517, 521, 527, 565, 611, 645, 703, 711, 816, 821, 851], "ζ = 1/4*": [63, 76, 133, 139, 153, 182, 197, 205, 215, 227, 252, 288, 312, 314, 351, 362, 377, 379, 395, 397, 411, 425, 450, 483, 494, 502, 509, 531, 547, 595, 653, 708, 736, 813, 822, 850], "ζ = 1/2": [121, 133, 134, 141, 175, 182, 228, 229, 251, 264, 274, 287, 291, 295, 315, 316, 374, 392, 392, 397, 421, 437, 439, 459, 471, 472, 517, 524, 567, 572, 659, 705, 767, 806, 822, 848]}}, "density_of_states": {"bin_width_cm-1": 50, "percent_of_modes": [0, 1, 6, 10, 9, 9, 12, 8, 7, 8, 8, 4, 2, 4, 2, 3, 7]}, "mean_frequency_cm-1": 405, "mean_frequency_by_element_cm-1": {"Ti": 316, "Ge": 264, "O": 456}, "debye_temperature_of_the_mean_frequency_K": 778, "widest_gap_cm-1": 0, "zero_point_energy_meV_per_atom": 75.4, "vibrational_free_energy_meV_per_atom": {"50 K": 75, "100 K": 75, "200 K": 68, "298 K": 55, "600 K": -19, "1000 K": -171}, "vibrational_entropy_J_per_K_mol_atoms": {"50 K": 0.5, "100 K": 2.8, "200 K": 9.4, "298 K": 15.8, "600 K": 30.3, "1000 K": 42.3}, "isochoric_heat_capacity_J_per_K_mol_atoms": {"50 K": 1.5, "100 K": 5.9, "200 K": 13.6, "298 K": 18.0, "600 K": 22.7, "1000 K": 24.1}, "isochoric_specific_heat_at_298_K_J_per_g_K": 0.629, "mean_on_site_force_constant_N_per_m": {"Ti": 351, "Ge": 379, "O": 236}, "rms_displacement_along_one_axis_at_298_K_Å": {"Ti": 0.063, "Ge": 0.059, "O": 0.077}, "rms_displacement_along_one_axis_at_0_K_Å": {"Ti": 0.038, "Ge": 0.034, "O": 0.055}, "rms_displacement_by_axis_at_298_K_Å": {"Ti": {"a": 0.063, "b": 0.062, "c": 0.063}, "Ge": {"a": 0.059, "b": 0.058, "c": 0.059}, "O": {"a": 0.081, "b": 0.068, "c": 0.081}}}, "structure": {"cell": {"a": 5.296, "b": 9.565, "c": 5.297}, "sites": [["Ti", "2a", 0, 0, 0], ["Ti", "4k", 0.25, 0.25, 0.7498], ["Ge", "2c", 0.5, 0, 0.5], ["O", "4g", 0, 0.2047, 0], ["O", "4h", 0, 0.301, 0.5], ["O", "8l", 0.2472, 0.4593, 0.7456]], "relaxed_in": "r²SCAN", "starting_structure": "a calculated one from the Alexandria database"}, "ground_state": {"method": "r²SCAN", "program": "dft", "energy_above_hull_meV_per_atom": 30, "magnetic_order": "none"}, "notes_on_the_results": {"notes": ["For the interpolation, each force constant, apart from the dipoles' part, which is summed by Ewald's method, is shared among its pair's periodic images, with weights that fall as the seventh power of their distance, and the shares are then adjusted to meet Born and Huang's conditions of rotational invariance and zero stress. That leaves the modes at the superlattice's own wavevectors as they were calculated.", "The zone's boundary is listed only where a wave doubles the cell. The softest mode there has 50% of its kinetic energy on Ti, 27% on O and 23% on Ge. Ti moves furthest.", "The spectrum has no gap wider than 6 cm⁻¹.", "The dispersion's lines are in the reciprocal axes of the conventional cell, and run from Γ up to the wave that doubles the primitive cell. A point with * is interpolated, which is least sure for the lowest branches, and can make a real mode imaginary, or an imaginary one real. At ζ = 0 the longitudinal modes have their shift for that direction."]}, "run_times": {"this_property": ["r²SCAN single point, 23 runs (12 atoms, 128 k-points): 17 to 31 s each on 4 vCPUs (AMD EPYC), summing to 8.9 min.", "r²SCAN single point, 67 runs (24 atoms, 64 k-points): 12 to 21 s each on 16 vCPUs (AMD EPYC), summing to 18 min.", "r²SCAN DFPT permittivity and Born charges with their ground state (12 atoms, 5×5×5 k-mesh, further k-points of its own for the field's response): 22 s on 4 vCPUs (Intel Xeon 6975P-C).", "phonopy, phonon spectrum and thermal properties from given force constants (12 atoms): 4 s on 4 vCPUs (AMD EPYC).", "phonopy, phonon spectrum and thermal properties from given force constants (12 atoms): 25 s on 1 vCPU (Intel Xeon).", "phonopy, phonon density of states from given force constants (12 atoms): 10 s on 1 vCPU (Intel Xeon).", "phonopy, phonon dispersion from given force constants (12 atoms): 1 s on 1 vCPU (Intel Xeon).", "Together these used 5.4 vCPU-hours."]}}